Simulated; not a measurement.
{"formula": "LiAlSe2", "space_group": "Pna2_1", "property": "elastic stiffness", "method": {"name": "r²SCAN, from the stresses under strains of about 1% with the atoms relaxed, at 0 K", "program": "dft", "known_error": "In our tests of r²SCAN on semiconductors and insulators without moments, the bulk modulus was typically 6% from the measured one (167 crystals), and the shear modulus 4%, mostly too high (57)."}, "notes": ["The constants are the independent ones, in Voigt's notation, with x along a and y in the plane of a and b.", "The first three moduli are a polycrystal's, as Hill's means of Reuss's and Voigt's bounds, and they give the sound speeds and the Debye temperature. The hydrostatic bulk modulus is a single crystal's, in the limit of zero pressure. The minimum conductivity is Cahill's estimate of what vibrations alone would carry in the same solid fully disordered, at high temperature, and isn't the crystal's.", "An elastically stable crystal can still have unstable vibrations.", "The remaining notes are on the crystal's structure and ground state.", "The gap in r²SCAN is typically 20 to 30% too narrow, by our tests."], "structure": {"cell": {"a": 6.855, "b": 8.284, "c": 6.563}, "sites": [["Li", "4a", 0.0865, 0.1221, 0], ["Al", "4a", 0.0733, 0.626, 0.0037], ["Se", "4a", 0.0644, 0.616, 0.3692], ["Se", "4a", 0.0943, 0.1369, 0.39]], "relaxed_in": "r²SCAN", "starting_structure": "a measured one from the Crystallography Open Database"}, "values": {"bulk_modulus_GPa": 39.8, "shear_modulus_GPa": 19.8, "young_modulus_GPa": 50.9, "poisson_ratio": 0.29, "elastically_stable": true, "elastic_constants_GPa": {"C11": 69.7, "C12": 31.8, "C13": 21.5, "C22": 58.6, "C23": 24.1, "C33": 75.8, "C44": 20.5, "C55": 15.7, "C66": 22.6}, "density_g_per_cm3": 3.42, "hydrostatic_bulk_modulus_GPa": 39.7, "bulk_modulus_bounds_GPa": [39.7, 39.9], "shear_modulus_bounds_GPa": [19.4, 20.2], "universal_anisotropy_index": 0.22, "bulk_over_shear_modulus": 2.01, "young_moduli_along_x_y_z_GPa": [51.4, 41.1, 64.5], "linear_compressibilities_along_x_y_z_per_TPa": [7.44, 9.74, 7.98], "longitudinal_sound_speed_km_per_s": 4.4, "transverse_sound_speed_km_per_s": 2.41, "mean_sound_speed_km_per_s": 2.68, "debye_temperature_K": 280, "minimum_lattice_thermal_conductivity_W_per_m_K": 0.63}, "ground_state": {"method": "r²SCAN", "program": "dft", "energy_above_hull_meV_per_atom": 0, "magnetic_order": "none"}, "run_times": {"this_property": ["r²SCAN relaxation in a fixed cell for the elastic constants, 7 runs (16 atoms, 54 k-points): from 15 s (3 steps) to 35 s (4 steps) on 16 vCPUs (AMD EPYC), summing to 2.7 min."]}}